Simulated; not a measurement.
{"formula": "ZnP2", "space_group": "P4_32_12", "property": "orbital make-up of the electronic states", "method": {"name": "r²SCAN, with Löwdin's projections of the states", "program": "our DFT code", "known_error": "In our tests on 61 crystals, our DFT code and VASP agreed within 0.05 eV on a centre and 1 point on a share nine times in ten, but another choice of orbitals often changes a share by 10 to 60% of itself, and typically moves a centre by 0.1 eV, or by 0.3 for an early metal's d and 0.7 for a metal's p."}, "notes": ["Our DFT code projects the states on free atoms' orbitals, made orthogonal by Löwdin's method, and our own script averages over energy, so counts and shares are approximate.", "A shell's centre is the mean energy of the middle 80% of its filled states, over all its element's atoms, and its marks are the means around their 10% and 90% points. Its count includes its share of the bonds, so a formally empty shell has one too.", "In our tests against measurement (in arXiv:1505.05245 and arXiv:2007.11150), r²SCAN put the d states of Zn and Cd 1.6 to 3.2 eV too high.", "Energies are from the valence-band top, and states are counted down to −17 eV. A shell may have gaps between its marks, so its centre is a mean and needn't be a level. Weight in a distant band can pull a mark far out, and the centre too.", "The shares of the highest filled and the lowest empty state are means over any states that are degenerate with them. Those within 0.3 eV can differ, since a flatter band nearby can outweigh that state.", "The rest of the states lies in shells that aren't named, such as most elements' outer s, or in no orbital, as between the atoms. Most metals' empty p shells aren't projected on, so their neighbours' counts and shares take in part of that weight.", "The remaining notes are on the crystal's structure and ground state.", "The gap in r²SCAN is typically 20 to 30% too narrow, by our tests."], "structure": {"cell": {"a": 5.059, "c": 18.43}, "sites": [["Zn", "8b", 0.1373, 0.3456, 0.1991], ["P", "8b", 0.0087, 0.0178, 0.374], ["P", "8b", 0.1808, 0.6967, 0.441]], "relaxed_in": "r²SCAN", "starting_structure": "a measured one from the Crystallography Open Database"}, "values": {"filled_shells": {"Zn 3d": {"electrons_per_atom": 10.0, "centre_eV": -6.73, "lower_mark_eV": -7.0, "upper_mark_eV": -6.1}, "P 3p": {"electrons_per_atom": 3.8, "centre_eV": -3.49, "lower_mark_eV": -8.4, "upper_mark_eV": -0.7}}, "shares_within_0.3_eV_of_the_valence_band_top_percent": {"P 3p": 86, "Zn 3d": 3, "the rest": 11}, "shares_within_0.3_eV_of_the_conduction_band_bottom_percent": {"P 3p": 61, "Zn 3d": 1, "the rest": 38}, "shares_of_the_highest_filled_state_percent": {"P 3p": 87, "Zn 3d": 4, "the rest": 10}, "shares_of_the_lowest_empty_state_percent": {"P 3p": 68, "Zn 3d": 1, "the rest": 31}}, "ground_state": {"method": "r²SCAN", "program": "our DFT code", "energy_above_hull_meV_per_atom": 0, "magnetic_order": "none"}, "run_times": {"this_property": ["Our DFT code, r²SCAN single point with density of states (24 atoms, 75 k-points, 363-point k-mesh for the density of states): 23 s on 16 vCPUs (AMD EPYC)."]}}